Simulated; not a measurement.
{"formula": "Y3Rh3In2Sn", "space_group": "Amm2", "property": "Mössbauer parameters", "of": {"nucleus": "119Sn"}, "method": {"name": "r²SCAN", "program": "dft", "known_error": "In our tests its isomer shifts missed 27 measured ones by 0.12 mm/s on average, and its splittings were typically a quarter off, and too large for tin(II)."}, "notes": ["The parameters are for atoms at rest. Velocities are for the γ ray of 23.87 keV. The splitting has the sign of eQVzz, for the excited level's tabulated quadrupole moment Q of −132 mb (Stone, IAEA, INDC(NDS)-0833, 2021).", "The isomer shift is against CaSnO₃ or SnO₂, from the density at the nucleus by a straight line that is fitted to the measured shifts of 27 sites. How well it ranks similar crystals hasn't been tested.", "Spin–orbit coupling is left out, which can move the gradients at and beside In and Sn. In our tests it moved some heavy elements' by next to nothing, and Bi's in Bi₂Se₃ by over half."], "values": {"sites": {"Sn": {"isomer_shift_mm_per_s": 1.69, "quadrupole_splitting_mm_per_s": 0.18, "Vzz_1e21_V_per_m2": -2.0, "asymmetry": 0.67, "Vzz_axis": "along b"}}}, "structure": {"cell": {"a": 3.895, "b": 13, "c": 7.497}, "sites": [["Y", "2a", 0, 0, 0], ["Y", "4d", 0, 0.2029, 0.3863], ["Rh", "2a", 0, 0, 0.5854], ["Rh", "4e", 0.5, 0.1644, 0.0948], ["In", "4e", 0.5, 0.1287, 0.7203], ["Sn", "2b", 0.5, 0, 0.3362]], "relaxed_in": "r²SCAN", "starting_structure": "a calculated one from the Open Quantum Materials Database"}, "ground_state": {"method": "r²SCAN", "program": "dft", "energy_above_hull_meV_per_atom": 7, "magnetic_order": "none"}, "notes_on_the_results": {"notes": ["At Sn, a coarser mesh of k-points changes the quadrupole splitting by 0.01 mm/s.", "By Löwdin's projections, Sn's valence shell holds 1.31 s and 2.85 p electrons, of which the p orbital along the axis of Vzz holds 0.98 electrons, and the two across it 0.93 each on average. These counts move charge from anions to cations, so they compare only between sites with like neighbours, and to about 0.03 electron. In our tests an imbalance of under 0.2 electron followed the gradient poorly. In a few test crystals an s electron was worth about +3.6 mm/s of shift, and a p electron −0.4."]}, "run_times": {"this_property": ["r²SCAN single point with electric field gradients, 2 runs (9 atoms): 22 s (1,040 k-points) and 41 s (2,112 k-points) on 16 vCPUs (AMD EPYC).", "r²SCAN single point (9 atoms, 480 k-points): 54 s on 4 vCPUs (AMD EPYC).", "Together these used 20 vCPU-minutes."]}}